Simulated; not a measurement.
{"formula": "Cu2Au13", "space_group": "P-1", "property": "orbital make-up of the electronic states", "method": {"name": "r²SCAN, with Löwdin's projections of the states", "program": "our DFT code", "known_error": "In our tests on 61 crystals, our DFT code and VASP agreed within 0.05 eV on a centre and 1 point on a share nine times in ten, but another choice of orbitals often changes a share by 10 to 60% of itself, and typically moves a centre by 0.1 eV, or by 0.3 for an early metal's d and 0.7 for a metal's p."}, "notes": ["Our DFT code projects the states on free atoms' orbitals, made orthogonal by Löwdin's method, and our own script averages over energy, so counts and shares are approximate.", "A shell's centre is the mean energy of the middle 80% of its filled states, over all its element's atoms, and its marks are the means around their 10% and 90% points. Its count includes its share of the bonds, so a formally empty shell has one too.", "Energies are from the Fermi level, and states are counted down to −12 eV. A shell may have gaps between its marks, so its centre is a mean and needn't be a level. Weight in a distant band can pull a mark far out, and the centre too.", "Densities of states are of both spins, and are converged to about 5%, except beside narrow peaks and in dips. Those at the Fermi level are averaged over about 0.1 eV, so beside a steep edge they take in its tail.", "These states are calculated without spin–orbit coupling, which would split Au 5d."], "caution": "Some of these results are doubtful; see the notes after them.", "values": {"filled_shells": {"Cu 3d": {"electrons_per_atom": 9.8, "centre_eV": -2.27, "lower_mark_eV": -3.9, "upper_mark_eV": -1.7}, "Au 5d": {"electrons_per_atom": 9.8, "centre_eV": -4.39, "lower_mark_eV": -6.5, "upper_mark_eV": -2.3}}, "states_at_the_fermi_level_per_eV_per_atom": 0.26, "mean_states_per_eV_per_atom_in_ranges_from_the_fermi_level": {"−1.5 to 0 eV": 0.29, "−0.3 to 0 eV": 0.27, "0 to 0.3 eV": 0.27, "0 to 1.5 eV": 0.26}, "shares_at_the_fermi_level_percent": {"Au 5d": 27, "Cu 3d": 5, "the rest": 68}, "states_at_the_fermi_level_per_eV_per_atom_of_its_element": {"Cu 3d": 0.1, "Au 5d": 0.082}}, "structure": {"cell": {"a": 5.008, "b": 7.032, "c": 7.617, "alpha": 71.16, "beta": 84.1, "gamma": 88.97}, "sites": [["Cu", "2i", 0.1326, 0.2675, 0.2011], ["Au", "1a", 0, 0, 0], ["Au", "2i", 0.0672, 0.1298, 0.5973], ["Au", "2i", 0.1942, 0.3995, 0.808], ["Au", "2i", 0.2653, 0.5298, 0.3965], ["Au", "2i", 0.3288, 0.6621, 0.9989], ["Au", "2i", 0.4, 0.7961, 0.6064], ["Au", "2i", 0.4564, 0.9403, 0.2007]], "relaxed_in": "r²SCAN", "starting_structure": "a calculated one from the Alexandria database"}, "ground_state": {"method": "r²SCAN", "program": "our DFT code", "energy_above_hull_meV_per_atom": 13, "magnetic_order": "none"}, "notes_on_the_results": {"notes": ["Within 1.5 eV of the Fermi level the density of states, per eV and atom and averaged over about 0.1 eV, is highest (0.35) at the lower end of that range. Within 1.5 eV of the Fermi level it is lowest (0.25) at the upper end of that range.", "The rest of the states lies in shells that aren't named, such as most elements' outer s, or in no orbital, as between the atoms. At the Fermi level it is so large that the named shells are a poor description. Most metals' empty p shells aren't projected on, so their neighbours' counts and shares take in part of that weight."]}, "run_times": {"this_property": ["Our DFT code, r²SCAN single point with density of states (15 atoms, 210 k-points, 1,170-point k-mesh for the density of states): 83 s on 16 vCPUs (AMD EPYC)."]}}